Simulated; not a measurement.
{"formula": "MnFe2NiN", "space_group": "P4/mmm", "property": "relaxed structure and formation energy", "method": {"name": "r²SCAN", "program": "dft", "known_error": "On magnetic metals in our tests, it missed measured formation enthalpies by 0.08 eV per atom and volumes by 2% on average. Its competing phases and elements may have used any of our builds. Put on one zero, their energies agreed within 0.13 meV per atom in nine of ten, but about one magnetic run in fifty ended in another state."}, "notes": ["A learned potential took the relaxation's first steps, and DFT finished it. No distortion of lower symmetry was looked for, except any that an order of spins or orbitals brings, so the crystal may be unstable against one.", "The hull is built from a list of measured and predicted phases of these elements, in the same method. Most of those were relaxed by a learned potential and then loosely by DFT, which in a few left the potential's cell as it was.", "In our tests the cohesive energies of 22 transition metals missed by 0.4 eV per atom on average, and a compound carries its elements' errors in proportion.", "The states at the Fermi level are averaged over about 0.1 eV.", "Our list of phases has no other structure of this formula, so none was compared.", "r²SCAN can give a metal moments that are too large, or that the real one lacks, and can choose the wrong order."], "structure": {"cell": {"a": 3.764, "c": 3.919}, "sites": [["Mn", "1a", 0, 0, 0], ["Fe", "2e", 0, 0.5, 0.5], ["Ni", "1c", 0.5, 0.5, 0], ["N", "1b", 0, 0, 0.5]], "relaxed_in": "r²SCAN", "before_relaxation": {"source": "a calculated one from the Alexandria database", "space_group": "P4/mmm", "cell": {"a": 3.769, "c": 3.834}, "sites": [["Mn", "1a", 0, 0, 0], ["Fe", "2e", 0, 0.5, 0.5], ["Ni", "1c", 0.5, 0.5, 0], ["N", "1b", 0, 0, 0.5]]}}, "values": {"formation_energy_eV_per_atom": -0.148, "energy_above_hull_meV_per_atom": 134, "cohesive_energy_eV_per_atom": 4.55, "band_gap_eV": 0.0, "states_at_fermi_level_per_eV_per_atom": 0.59, "unenhanced_sommerfeld_coefficient_mJ_per_K2_per_mol_of_atoms": 1.4, "density_g_per_cm3": 7.16, "volume_Å3_per_atom": 11.1, "magnetic_order": "ferromagnetic", "kind_of_order_is_decided_in_this_method": true, "net_moment_μB_per_formula_unit": 9.73, "dimensions_of_bonding": 3, "is_polar": false, "nearest_neighbours_Å": {"Fe–N": 1.88, "Mn–N": 1.96, "Mn–Ni": 2.66}, "neighbours": {"Mn": "2 N at 1.96 Å (180° apart), 4 Ni at 2.66 Å and 8 Fe at 2.72 Å", "Fe": "2 N at 1.88 Å (180° apart), 4 Fe at 2.66 Å, 4 Mn at 2.72 Å and 4 Ni at 2.72 Å", "Ni": "4 Mn at 2.66 Å and 8 Fe at 2.72 Å [cuboctahedron]", "N": "4 Fe at 1.88 Å and 2 Mn at 1.96 Å [NFe₄Mn₂ octahedron]"}, "shortest_distances_of_other_pairs_Å": {"Mn–Mn": 3.76, "Ni–Ni": 3.76}, "lowest_mixture_of_other_formulas": [{"formula": "MnN", "space_group": "Fm-3m", "share_of_atoms": 0.4, "formation_energy_eV_per_atom": -0.587, "structure_is_from": "the Materials Project"}, {"formula": "FeNi", "space_group": "P4/mmm", "share_of_atoms": 0.343, "formation_energy_eV_per_atom": -0.105, "structure_is_from": "the Materials Project"}, {"formula": "Fe8Ni", "space_group": "I4/mmm", "share_of_atoms": 0.257, "formation_energy_eV_per_atom": -0.044, "structure_is_from": "Alexandria"}], "energy_above_that_mixture_meV_per_atom": 134}, "notes_on_the_results": {"notes": ["The formation energy is relative to antiferromagnetic δ-Mn (lower in r²SCAN than its usual form), ferromagnetic bcc Fe, ferromagnetic fcc Ni and N₂ molecules."]}, "run_times": {"relaxation_and_ground_state": ["The learned potential PET-OMat, first guess at the structure, which DFT may not use (5 atoms): 11 s on 4 vCPUs (Intel Xeon).", "r²SCAN single point, 14 runs (spin-polarised): from 8 s (5 atoms, 144 k-points) to 35 s (10 atoms, 384 k-points, light settings) on 4 vCPUs (AMD EPYC), summing to 3.6 min.", "r²SCAN single point, 4 runs (spin-polarised): from 13 s (10 atoms, 432 k-points, light settings) to 41 s (20 atoms, 400 k-points) on 16 vCPUs (AMD EPYC), summing to 85 s.", "r²SCAN relaxation, 2 runs (5 atoms, 686 k-points, spin-polarised, 6 steps): 19 to 21 s each on 4 vCPUs (AMD EPYC).", "r²SCAN relaxation, 3 runs (spin-polarised): from 13 s (10 atoms, 392 k-points, 7 steps) to 37 s (20 atoms, 192 k-points, 8 steps) on 16 vCPUs (AMD EPYC), summing to 63 s.", "r²SCAN single point with band energies (5 atoms, 1,568 k-points, bands at 343 k-points, spin-polarised): 11 s on 16 vCPUs (AMD EPYC).", "Together these used 60 vCPU-minutes."]}}